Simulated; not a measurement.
{"formula": "GdC6N9", "space_group": "Cmcm", "property": "refractive index and optical absorption", "method": {"name": "r²SCAN by independent particles, moved to HSE06's gap, without excitons, local fields, phonons or spin–orbit coupling", "program": "dft", "known_error": "We have no test on magnets, and in our tests on 54 other crystals with direct gaps over 1.2 eV, it missed the refractive index measured below the gap by 3% on average."}, "notes": ["The remaining notes are on the crystal's structure and ground state.", "The gap in r²SCAN is typically 20 to 30% too narrow, by our tests.", "r²SCAN can choose the wrong magnetic order, or give one to a crystal that really has none."], "caution": "The crystal's structure or ground state is in some doubt; see the notes after the results.", "values": {"refractive_index_at_long_wavelengths": 1.81, "electronic_permittivity": 3.27, "refractive_index_at_589_nm": 1.85, "refractive_index_at_589_nm_by_polarisation": {"along a": 2.24, "along b": 1.59, "along c": 1.63}, "birefringence_at_long_wavelengths": 0.601, "birefringence_at_589_nm": 0.65, "abbe_number": 30, "onset_of_direct_absorption_at_1_per_μm_eV": 4.83, "onset_above_band_gap_eV": 0.09, "onset_of_direct_absorption_at_10_per_μm_eV": 5.42, "direct_absorption_at_589_nm_per_μm": 0, "efficiency_of_an_ideal_solar_cell_0.5_μm_thick_by_direct_absorption_percent": 0.0}, "structure": {"cell": {"a": 7.714, "b": 11.497, "c": 10.264}, "sites": [["Gd", "4c", 0, 0.2137, 0.25], ["C", "8g", 0.1452, 0.9123, 0.25], ["C", "16h", 0.1462, 0.3562, 0.5527], ["N", "4c", 0, 0.9692, 0.25], ["N", "8f", 0, 0.3455, 0.0082], ["N", "8g", 0.2199, 0.3668, 0.25], ["N", "16h", 0.2162, 0.1378, 0.0991]], "relaxed_in": "r²SCAN", "starting_structure": "a calculated one from the Materials Project"}, "ground_state": {"method": "r²SCAN", "program": "dft", "energy_above_hull_meV_per_atom": 288, "magnetic_order": "ferromagnetic", "kind_of_order_is_decided_in_this_method": false}, "notes_on_the_results": {"notes": ["Every transition is moved up by 1.06 eV, which makes the least direct gap 4.74 eV, as in HSE06. That is also its band gap.", "The transition across r²SCAN's least direct gap, at Γ, is forbidden or nearly so: its Kane energy 2|p|²/m is under 0.01 eV. The first transition at that point whose mean Kane energy is 1 eV or more lies 0.75 eV higher.", "The polarisations' onsets lie close together: their spread, from where one reaches 1 per μm to where all do, is 0.08 eV.", "Up to 12 eV, the mean ε₂, smoothed by 0.1 eV, has peaks of 0.91 at 5.5 eV, 5.2 at 7.3 eV and 4.2 at 8.6 eV.", "In a magnet one shift for all transitions is crude, and those within an ion's own shell, which colour many such crystals, are missing. Local fields, which are strong in a molecule or a molecular ion, would lower the index most along its bonds, and can halve the birefringence. r²SCAN misplaces the f levels of Gd, so the transitions from or to them are unreliable.", "The onsets share the error of HSE06's gap. In our tests on crystals other than halides to which it gave 4 to 6 eV, HSE06 missed 14 measured band gaps by 0.4 eV on average, nearly always too narrow, and 28 edges of absorption by as much, either way.", "The remaining notes are on the crystal's structure and ground state.", "The magnetic order is undecided, since the lowest states are too close to rank with confidence.", "The gap depends on the order: in r²SCAN and on the same k-points, another state, with opposed spins and no net moment, has a gap that is 0.05 eV wider."]}, "run_times": {"this_property": ["HSE06 single point with band energies (32 atoms, 16 k-points, bands at 3 k-points, spin-polarised): 46 s on 16 vCPUs (AMD EPYC).", "r²SCAN single point with independent-particle optics (32 atoms, 96 k-points, 48-point k-mesh for the optics, 215 bands, k·p interpolation between the k-points, spin-polarised): 69 s on 16 vCPUs (AMD EPYC).", "r²SCAN single point with independent-particle optics (32 atoms, 96 k-points, 1 k-point for the optics, 80 empty bands, spin-polarised): 71 s on 16 vCPUs (AMD EPYC).", "Together these used 50 vCPU-minutes."]}}